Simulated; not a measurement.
{"formula": "CsRbUCl6", "space_group": "P-31c", "property": "effective masses", "method": {"name": "r²SCAN+U without spin–orbit coupling or phonons, as the bare bands' conductivity masses, averaged over each edge's carriers at 300 K", "program": "The DFT code and BoltzTraP2 26.3.1"}, "notes": ["A carrier's mass is the harmonic mean over directions.", "The distance to the next band is the least at one k-point, among the states within 0.1 eV of the edge.", "A density-of-states mass is that of one band with both spins which would hold as many carriers.", "The moments are held in their order, which a real crystal may have lost at 300 K. Another order, even of nearly the same energy, can halve or double a heavy mass.", "Values are capped at 50 mₑ. A heavier mass is only rough, and the interpolation's noise can make it far too light.", "These masses can depend strongly on the U, and with the same U two codes differed by a quarter in one of our tests. Real carriers in such a crystal may hop as small polarons, which are left out.", "In reality an actinide's 5f bands are much changed by spin–orbit coupling and by correlation, which are left out, so the figures for any edge that is made of them are only a rough guide.", "Coordinates of k are in the reciprocal axes of the conventional cell.", "The remaining notes are on the crystal's structure and ground state.", "The ground state's moments on uranium are the spins alone, without the orbital moments that spin–orbit coupling brings. The real moments on uranium, and their order, may be quite different, or they may vanish.", "In our tests on UO₂, CeO₂ and CeF₃, the gap in r²SCAN+U was about 1 to 3 eV too narrow (against the measured gaps in Chen and Kaltsoyannis, J. Phys. Chem. C 126, 11426, 2022; Lukens et al., Chemical Science, 2023; and Itoh et al., Journal of Luminescence, 2009).", "With spin–orbit coupling a gap in r²SCAN+U is usually too narrow, so it needn't be nearer the real one than the gap without.", "r²SCAN+U can choose the wrong magnetic order, or give one to a crystal that really has none."], "caution": "Some of these results are doubtful; see the notes after them.", "structure": {"cell": {"a": 8.295, "c": 11.505}, "sites": [["Cs", "2c", "1/3", "2/3", 0.25], ["Rb", "2b", 0, 0, 0], ["U", "2d", "2/3", "1/3", 0.25], ["Cl", "12i", 0.0784, 0.4005, 0.6185]], "relaxed_in": "r²SCAN+U (U = 1 eV on uranium)", "starting_structure": "a calculated one from the Alexandria database"}, "values": {"electron_mass_mₑ": "over 50", "electron_masses_by_direction_mₑ": {"in the ab plane": "over 50", "along c": "over 50"}, "electron_density_of_states_mass_mₑ": 18, "effective_density_of_conduction_states_at_300_K_per_cm3": 2e+21, "conduction_bottom_at": "near k = (0.67, −0.33, 0.03)", "distance_to_the_next_conduction_band_of_its_spin_eV": 0.0, "distance_to_the_conduction_bottom_of_the_other_spin_eV": 0.9, "hole_mass_mₑ": "over 50", "hole_masses_by_direction_mₑ": {"in the ab plane": "over 50", "along c": "over 50"}, "hole_density_of_states_mass_mₑ": 18, "effective_density_of_valence_states_at_300_K_per_cm3": 2e+21, "valence_top_at": "Γ", "distance_to_the_next_valence_band_of_its_spin_eV": 0.0, "distance_to_the_valence_top_of_the_other_spin_eV": 1.41}, "ground_state": {"method": "r²SCAN+U", "program": "dft", "energy_above_hull_meV_per_atom": 39, "magnetic_order": "ferromagnetic", "kind_of_order_is_decided_in_this_method": false}, "notes_on_the_results": {"notes": ["Electrons, whose edge lies at a point near k = (0.67, −0.33, 0.03): 170 mₑ in the ab plane and 69 along c, with a harmonic mean of 110. Their density-of-states mass, that of one band with both spins which would hold as many carriers as all their valleys do, is 18.2 mₑ. At the edge's own wavevector, the next band of its spin lies 0.03 eV higher. Among the states within 0.1 eV of the edge, that vertical distance falls to zero. The other spin's edge lies about 0.90 eV higher.", "The valence band comes within 0.02 eV of its top at a point near k = (0.67, −0.33, 0.03) too.", "Holes, whose edge lies at Γ: 230 mₑ in the ab plane and 140 along c, with a harmonic mean of 190. Their band comes within 0.02 eV of that edge at a point near k = (0.67, −0.33, 0.03), where the gap counts as direct. Their density-of-states mass, that of one band with both spins which would hold as many carriers as all their valleys do, is 18.2 mₑ. At the edge's own wavevector, the next band of its spin lies 0.04 eV lower. Among the states within 0.1 eV of the edge, that vertical distance falls to zero. The other spin's edge lies about 1.41 eV lower.", "The gap of these bands, 1.92 eV, is well under HSE06's, 3.32, so their edges may be other states than the real ones, or have other shapes.", "The interpolation failed our checks on a uniform k-mesh of 81 points, so these masses are from one of 700, with any finer points near the band edges.", "The remaining notes are on the crystal's structure and ground state.", "The magnetic order is undecided, since the lowest states are too close to rank with confidence. The spins lie 7.5 Å or more apart and hardly couple, so they would be paramagnetic at all but the lowest temperatures."], "on_the_method": {"known_error": "We have no test on magnets or on bands as narrow as its electrons' and holes', whose masses depend strongly on the functional and the U, and whose real carriers often hop as small polarons."}}, "run_times": {"this_property": ["r²SCAN+U single point with band energies, 16 runs (18 atoms, 81 k-points, spin-polarised): from 31 s (bands at 1 k-point) to 5.7 min (bands at 320 k-points) on 16 vCPUs (Intel Xeon), summing to 37 min.", "BoltzTraP2, band interpolation and Boltzmann transport, 3 runs (18 atoms, 8 bands): from 2 s (19 irreducible k-points) to 6 s (290 irreducible k-points) on 4 vCPUs (AMD EPYC), summing to 10 s.", "Together these used 9.8 vCPU-hours."]}}